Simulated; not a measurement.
{"material": "amorphous SiO₂/largely crystalline HfO₂ with an oxide layer of 75% Ba and 25% Y", "family": "dipole layers between amorphous silica and largely crystalline hafnia", "design": {"dopant": "Ba", "codopant": "Y", "share": 25}, "added_cations_1e14_per_cm2": {"Ba": 5.44, "Y": 1.81}, "method": "Learned potentials made this structure. NEP89 quenched the two films, and PET-MAD relaxed them, and then, with every mass set to 25 u, melted the middle of the stack at 5000 K, held it at 3200 K for 4.5 ps, cooled it to 1400 K in 9 ps and then to 100 K, and relaxed it. r²SCAN at 500 eV (PAW, Γ point, dipole correction) then relaxed it for up to 12 steps, towards 0.12 eV/Å. Atoms tagged 0 stayed where the potentials put them, and those tagged 2 moved as one body. The undoped stacks' and crystalline oxides' values were calculated beforehand in the DFT code, with the same PAW files. A threshold shift is the vacuum step of a blank, which is the same stack with a layer of HfO₂, less this stack's.", "check_against_measurements": "This method missed its check: for six elements, differences between mean shifts were 0.32 V off, where 0.25 was allowed and predicting no change gives 0.44. That supports a large change's direction, and not its size. The other quantities are unchecked. No measured shift was compared for Ba. Measured with Y alone, in other stacks: −0.14 V for 0.1 nm of its oxide, and −0.22 V for 0.7 nm (Zheng et al., IEEE Transactions on Electron Devices, 2022).", "limits": "There is no silicon channel, gate metal or fixed charge, and the layer was put at the interface by hand. The potentials have no explicit long-range electrostatics. PET-MAD's energies favour large dipoles more than r²SCAN's do, so it probably exaggerates differences between layers. The slab's free faces can set its gap. The melt's height is fixed by an assumed volume for each oxide, which the added thickness mostly repeats.", "note": "This is one small glass. Its step scatters from glass to glass by 0.6 to 1.2 V, depending on the layer, so only the mean of many is a prediction. A state's shares are as the DFT code divides it among the atoms, and another division would give other shares.", "zero_of_the_shifts": "The blank only adds HfO₂ to HfO₂, which should shift nothing, yet its vacuum step lies 0.26 ± 0.05 V from that of the stack with no layer, for an unknown cause. So the zero of these shifts is unsure by about that much, and those from the blank were mostly more negative than the measured ones.", "threshold_shift_of_all_cells_V": {"mean": -1.22, "standard_error": 0.086, "cells": 128, "mean_from_the_stack_with_no_layer": -0.955}, "r2SCAN": {"vacuum_step_hafnia_less_silica_eV": -0.348, "slab_gap_eV": 3.818, "highest_filled_state_shares": {"O": 0.87, "Si": 0.0, "Hf": 0.0, "Ba": 0.13, "Y": 0.0}, "lowest_empty_state_shares": {"O": 0.4, "Si": 0.01, "Hf": 0.59, "Ba": 0.0, "Y": 0.0}, "threshold_shift_V": -1.297, "largest_force_left_eV_per_angstrom": 0.109, "dopants": {"Ba": {"effective_coordination_number": 5.26, "oxygen_bond_angstrom": 2.691, "share_of_its_oxygens_on_Si": 0.52, "share_of_its_oxygens_on_Hf": 0.43}, "Y": {"effective_coordination_number": 4.74, "oxygen_bond_angstrom": 2.225, "share_of_its_oxygens_on_Si": 0.3, "share_of_its_oxygens_on_Hf": 0.7}}, "Si_O_Si_bridges": 45, "oxygens_on_one_Si": 6, "O_O_bonds": 0}, "structure_from_the_learned_potentials": {"cell_angstrom": [10.5, 10.5, 29.0], "elements": "O O O O O O Si Si Si O O O Si O Si Si Si Si O O O O O Si O O O Si O O Si O O O Si O O O Si O O Si O O O O O Si Si O Si O O O O O Si O O Si O Si O Si Si Si O O Si O O O O Hf Hf O Hf Hf O O Hf O O O Hf O O O O O O O Hf O Hf O O O O O Hf Hf O O O Hf Hf Hf O Hf O Hf O O O Hf O Hf O O O O O Hf O O O O O Hf O O Hf O Hf O O O Hf O O Hf Hf O Ba Ba O O Ba Y O Ba O Y O O Ba O Ba O O", "tags": "11001100000011010001100001110101101101101100000100001011100001010101011112222112122221212122212121222122211211112112121221211112221211111111221211111111111111111", "positions_angstrom": [[1.177, 6.568, 11.179], [1.282, 4.101, 10.613], [2.245, 6.961, 5.811], [9.739, 0.756, 5.025], [8.705, 2.343, 12.601], [5.794, 9.152, 10.901], [4.377, 3.445, 6.593], [8.325, 4.834, 6.373], [2.793, 5.748, 6.74], [3.972, 4.904, 5.96], [1.731, 2.239, 8.663], [9.006, 8.667, 5.352], [5.574, 8.505, 12.477], [2.479, 9.585, 14.498], [6.05, 4.673, 8.601], [8.976, 1.534, 11.268], [5.438, 9.182, 6.429], [8.047, 7.608, 6.15], [8.058, 1.578, 6.795], [2.303, 1.796, 11.064], [3.859, 7.948, 9.92], [2.16, 9.079, 7.562], [0.265, 2.458, 6.601], [9.608, 6.411, 8.384], [4.755, 3.789, 8.153], [6.75, 3.588, 9.62], [3.483, 5.446, 10.68], [0.087, 9.362, 11.224], [3.973, 8.956, 5.754], [9.657, 5.635, 12.666], [6.451, 1.424, 6.673], [7.654, 1.293, 10.319], [2.163, 4.967, 13.056], [10.213, 9.863, 7.232], [10.061, 6.511, 11.39], [10.165, 2.123, 10.299], [1.187, 9.284, 5.154], [5.61, 6.016, 9.344], [3.698, 0.991, 10.917], [9.506, 5.06, 7.486], [9.372, 6.037, 9.951], [2.064, 5.237, 11.484], [5.422, 9.258, 8.072], [1.712, 4.614, 7.211], [3.032, 2.526, 6.479], [6.487, 8.022, 6.023], [5.645, 2.652, 5.961], [4.015, 6.429, 9.517], [9.346, 2.083, 5.935], [3.34, 6.514, 8.052], [2.411, 8.58, 6.026], [6.914, 4.845, 7.22], [6.195, 7.048, 12.766], [8.411, 7.38, 7.758], [0.526, 9.507, 9.682], [9.635, 0.081, 11.708], [1.201, 2.572, 10.157], [0.404, 7.352, 8.155], [8.251, 6.157, 5.436], [1.647, 2.975, 7.234], [6.047, 0.08, 5.869], [2.842, 9.393, 12.959], [5.942, 1.275, 8.206], [6.336, 1.962, 9.67], [10.173, 9.781, 5.611], [4.806, 9.208, 9.594], [8.738, 3.546, 5.451], [3.768, 10.461, 9.698], [0.667, 8.96, 8.176], [5.059, 1.9, 10.727], [9.668, 8.081, 11.542], [3.651, 0.23, 12.358], [0.05, 3.028, 15.249], [2.127, 4.617, 22.443], [9.124, 4.611, 22.449], [0.376, 0.475, 22.151], [0.381, 7.2, 23.544], [7.248, 8.404, 19.851], [5.666, 9.772, 20.31], [7.378, 5.726, 22.164], [9.195, 0.353, 18.23], [7.378, 0.477, 22.158], [5.63, 6.056, 23.975], [0.36, 3.197, 21.96], [3.877, 1.947, 23.544], [4.021, 9.674, 18.132], [2.126, 0.807, 23.961], [5.726, 0.692, 16.381], [5.624, 3.245, 23.929], [7.384, 4.28, 18.145], [2.136, 8.5, 23.907], [3.894, 8.449, 21.956], [0.372, 1.948, 23.543], [7.782, 6.766, 18.873], [3.885, 7.202, 23.544], [0.082, 6.88, 18.651], [9.131, 8.498, 23.921], [2.427, 7.308, 19.446], [2.131, 6.06, 23.967], [2.119, 3.247, 23.91], [5.631, 9.862, 22.44], [1.999, 5.939, 17.936], [9.127, 0.802, 23.969], [3.88, 0.477, 22.149], [5.635, 8.498, 23.919], [7.431, 2.979, 19.788], [5.723, 0.453, 18.283], [5.63, 4.611, 22.452], [2.076, 4.62, 16.18], [3.78, 3.454, 19.777], [5.267, 2.062, 19.419], [1.374, 2.792, 16.852], [5.622, 0.802, 23.967], [0.5, 9.686, 18.158], [0.487, 4.41, 18.22], [7.375, 1.948, 23.551], [10.335, 2.007, 17.937], [9.126, 9.861, 22.442], [2.225, 7.336, 16.615], [9.134, 6.055, 23.973], [3.885, 3.198, 21.963], [9.157, 9.324, 20.15], [3.882, 5.724, 22.159], [0.58, 8.489, 19.753], [5.862, 3.746, 14.322], [2.292, 2.46, 18.788], [3.883, 4.986, 18.398], [9.118, 3.245, 23.927], [7.373, 3.195, 21.966], [2.129, 9.866, 22.436], [9.141, 4.354, 20.146], [0.377, 5.723, 22.158], [3.865, 8.627, 19.855], [2.148, 9.684, 20.382], [0.312, 3.035, 19.79], [9.343, 5.556, 16.177], [2.027, 4.345, 20.422], [5.422, 7.301, 19.666], [9.198, 5.49, 18.13], [5.783, 6.536, 16.696], [0.375, 8.448, 21.958], [7.383, 7.202, 23.551], [5.867, 5.75, 18.436], [7.384, 8.446, 21.961], [7.121, 4.662, 12.315], [0.005, 0.712, 14.264], [3.888, 8.196, 12.676], [2.202, 1.221, 16.055], [7.084, 8.722, 15.675], [0.374, 5.013, 14.616], [7.292, 9.553, 18.232], [7.744, 2.832, 15.875], [1.406, 9.391, 12.164], [2.302, 9.556, 16.739], [9.005, 0.152, 16.272], [5.985, 9.596, 13.581], [4.304, 5.817, 14.682], [9.179, 1.779, 20.12], [4.529, 1.554, 14.453], [7.489, 1.606, 18.285], [5.73, 4.417, 20.3]]}, "structure_after_r2SCAN": {"cell_angstrom": [10.5, 10.5, 29.0], "elements": "O O O O O O Si Si Si O O O Si O Si Si Si Si O O O O O Si O O O Si O O Si O O O Si O O O Si O O Si O O O O O Si Si O Si O O O O O Si O O Si O Si O Si Si Si O O Si O O O O Hf Hf O Hf Hf O O Hf O O O Hf O O O O O O O Hf O Hf O O O O O Hf Hf O O O Hf Hf Hf O Hf O Hf O O O Hf O Hf O O O O O Hf O O O O O Hf O O Hf O Hf O O O Hf O O Hf Hf O Ba Ba O O Ba Y O Ba O Y O O Ba O Ba O O", "tags": "11001100000011010001100001110101101101101100000100001011100001010101011112222112122221212122212121222122211211112112121221211112221211111111221211111111111111111", "positions_angstrom": [[1.326, 6.649, 11.008], [1.332, 4.172, 10.555], [2.245, 6.961, 5.811], [9.739, 0.756, 5.025], [8.716, 2.459, 12.557], [5.828, 9.385, 10.798], [4.377, 3.445, 6.593], [8.325, 4.834, 6.373], [2.793, 5.748, 6.74], [3.972, 4.904, 5.96], [1.731, 2.239, 8.663], [9.006, 8.667, 5.352], [5.738, 8.751, 12.375], [2.478, 9.781, 14.342], [6.05, 4.673, 8.601], [8.988, 1.602, 11.262], [5.438, 9.182, 6.429], [8.047, 7.608, 6.15], [8.058, 1.578, 6.795], [2.27, 1.85, 11.055], [3.921, 7.988, 9.926], [2.16, 9.079, 7.562], [0.265, 2.458, 6.601], [9.608, 6.411, 8.384], [4.755, 3.789, 8.153], [6.783, 3.599, 9.59], [3.6, 5.427, 10.555], [0.169, 9.466, 11.198], [3.973, 8.956, 5.754], [9.913, 5.757, 12.636], [6.451, 1.424, 6.673], [7.664, 1.31, 10.322], [2.416, 5.119, 12.918], [10.213, 9.863, 7.232], [10.231, 6.606, 11.332], [10.148, 2.23, 10.271], [1.187, 9.284, 5.154], [5.684, 6.072, 9.269], [3.681, 1.077, 10.842], [9.506, 5.06, 7.486], [9.422, 6.084, 9.963], [2.191, 5.305, 11.365], [5.422, 9.258, 8.072], [1.712, 4.614, 7.211], [3.032, 2.526, 6.479], [6.487, 8.022, 6.023], [5.645, 2.652, 5.961], [4.097, 6.488, 9.467], [9.346, 2.083, 5.935], [3.34, 6.514, 8.052], [2.411, 8.58, 6.026], [6.914, 4.845, 7.22], [6.418, 7.321, 12.559], [8.411, 7.38, 7.758], [0.521, 9.59, 9.635], [9.727, 0.185, 11.706], [1.19, 2.64, 10.132], [0.404, 7.352, 8.155], [8.251, 6.157, 5.436], [1.647, 2.975, 7.234], [6.047, 0.08, 5.869], [2.953, 9.531, 12.864], [5.942, 1.275, 8.206], [6.357, 1.981, 9.659], [10.173, 9.781, 5.611], [4.786, 9.294, 9.564], [8.738, 3.546, 5.451], [3.709, 10.521, 9.638], [0.667, 8.96, 8.176], [5.041, 1.981, 10.654], [9.793, 8.158, 11.514], [3.736, 0.374, 12.295], [0.551, 3.543, 15.115], [2.769, 5.372, 22.036], [9.766, 5.366, 22.042], [1.017, 1.231, 21.744], [1.023, 7.956, 23.137], [7.863, 9.097, 19.463], [6.309, 10.498, 19.904], [8.02, 6.482, 21.757], [9.82, 0.912, 17.861], [8.02, 1.232, 21.751], [6.272, 6.812, 23.568], [1.002, 3.953, 21.553], [4.519, 2.703, 23.137], [4.683, 10.334, 17.708], [2.767, 1.563, 23.554], [6.41, 1.404, 15.972], [6.266, 4.0, 23.522], [8.014, 4.926, 17.769], [2.778, 9.256, 23.5], [4.536, 9.205, 21.549], [1.014, 2.704, 23.136], [8.408, 7.448, 18.519], [4.527, 7.958, 23.136], [0.744, 7.389, 18.489], [9.773, 9.253, 23.514], [3.088, 8.031, 19.026], [2.773, 6.816, 23.56], [2.761, 4.003, 23.503], [6.273, 10.618, 22.032], [2.598, 6.433, 17.727], [9.769, 1.558, 23.562], [4.522, 1.232, 21.742], [6.277, 9.254, 23.512], [8.046, 3.64, 19.413], [6.371, 1.118, 17.859], [6.272, 5.367, 22.045], [2.685, 5.084, 15.946], [4.455, 4.138, 19.403], [5.947, 2.768, 18.999], [2.048, 3.244, 16.55], [6.264, 1.558, 23.56], [1.072, 10.145, 17.742], [0.994, 4.933, 17.801], [8.017, 2.704, 23.144], [11.121, 2.422, 17.742], [9.768, 10.617, 22.035], [2.84, 7.758, 16.338], [9.776, 6.81, 23.566], [4.527, 3.954, 21.556], [9.784, 10.03, 19.734], [4.524, 6.48, 21.752], [1.237, 9.101, 19.411], [6.225, 4.19, 14.066], [3.0, 3.13, 18.436], [4.566, 5.635, 18.004], [9.76, 4.001, 23.52], [8.015, 3.951, 21.559], [2.771, 10.622, 22.029], [9.76, 5.056, 19.795], [1.019, 6.479, 21.751], [4.51, 9.348, 19.456], [2.777, 10.392, 19.967], [0.902, 3.678, 19.436], [9.903, 6.398, 15.892], [2.673, 5.135, 19.957], [6.053, 8.006, 19.278], [9.795, 6.143, 17.825], [6.425, 7.175, 16.324], [1.017, 9.203, 21.551], [8.025, 7.958, 23.144], [6.519, 6.431, 18.082], [8.026, 9.202, 21.554], [7.364, 4.986, 12.084], [0.601, 1.3, 13.962], [4.069, 8.387, 12.654], [2.819, 1.679, 15.649], [7.814, 9.143, 15.3], [0.867, 5.528, 14.528], [7.882, 10.165, 17.798], [8.24, 3.324, 15.495], [1.562, 9.457, 12.003], [2.858, 9.987, 16.466], [9.634, 0.731, 15.918], [6.184, 9.868, 13.428], [4.716, 6.247, 14.604], [9.762, 2.514, 19.821], [5.088, 1.924, 14.021], [8.168, 2.218, 17.928], [6.37, 5.13, 19.915]]}, "run_times": ["melt and quench of 2 cells with the learned potential PET-MAD, 64 runs (161 atoms): 1,936 to 6,638 s each on 4 vCPUs (AMD EPYC, Intel Xeon).", "r²SCAN relaxation, 128 runs (161 atoms): 107 to 960 s each on 16 vCPUs (AMD EPYC, Intel Xeon).", "HSE06 single point, 4 runs (161 atoms): 423 to 945 s each on 16 vCPUs (AMD EPYC, Intel Xeon)."]}